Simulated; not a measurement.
{"title": "On bare CaO(100), HfCl₄ converts the oxide: one Ca atom leaves with Cl ligands, and the rest of the reagent stays", "sort": "conversion", "process": "A model of a step in thermal atomic layer etching. Materials and reagents are varied systematically, so this pair needn't be a known or workable etch.", "surface": "bare CaO(100). The reacting atom is one of the top Ca atoms, chosen for its low coordination. It starts with 5 O as neighbours.", "notation": "Each energy is that of its equation's right side less the left, so it's negative where energy is released. What isn't in square brackets is a gas.", "series": [{"series": "On oxides, HfCl₄ converts the oxide: a metal atom leaves with Cl ligands, and the rest of the reagent stays", "what_changes": "the surface", "here": "bare CaO(100)"}, {"series": "On the (100) face of a rock-salt oxide, HfCl₄ converts the oxide: a metal atom leaves with Cl ligands, and the rest of the reagent stays", "what_changes": "the compound", "here": "CaO"}, {"series": "On bare CaO(100), a reagent converts the oxide: one Ca atom leaves with Cl ligands, and the rest of the reagent stays", "what_changes": "the reagent", "here": "HfCl₄"}, {"series": "On bare CaO(100), MCl₄ converts the oxide: one Ca atom leaves with Cl ligands, and the rest of the reagent stays", "what_changes": "the central atom M", "here": "Hf"}], "method": {"slab": "The slab was cut from the crystal, at r²SCAN+rVV10's lattice, as a stoichiometric and nonpolar one whose ending the learned potential PET-MAD chose. Both its sides were relaxed in r²SCAN+rVV10 before its lowest atoms were held. For this record DFT relaxed all but the 24 held atoms of the slab's 96 (Ca₄₈O₄₈), in a periodic cell of 12.19 by 12.19 Å at 67° (1.37 nm²) that is 27.5 Å high.", "dft": "Plane-wave PAW DFT in our DFT code, with a cutoff of 570 eV (around which the plane waves fade out), the Γ point alone, Gaussian smearing of 0.02 eV and a dipole correction. Each gas is one molecule in a box, at the same cutoff. Structures were converged on r²SCAN+rVV10's own forces, to 0.03 eV/Å unless a doubt says otherwise, by our optimiser, in which a learned potential only chooses the next point. Each energy is then a single point with a search for lower electronic states, magnetic ones included. The values in HSE06-D3(BJ), rev-vdW-DF2, RPBE and ωB97M-V are such single points on r²SCAN+rVV10's structures, and not those methods' own minima or saddles. RPBE has no dispersion term, so can put a state that dispersion binds, as it does a large adsorbed molecule, far too high.", "search": "Each changed surface was searched with the potential PET-MAD-S 1.6, learned from r²SCAN without spin, with D3(BJ) added, in 432 relaxations from random starts, short hot dynamics, ligands placed anew and hops of anions. Only forms in which every ligand is whole and bonded to some metal atom or the new centre, and no other metal atom has moved by over 1.6 Å, were counted. Those counts include a deeper search, from new starts and with more moves of anions, for the surface with 1 Hf in place of its Ca atom, and 2 Cl adsorbed. Molecules' shapes and spins were searched with the learned potential OrbMol-v2. DFT relaxed the lowest one or few of each, and its own lowest is given. A lower form may exist."}, "known_errors": ["This sort of step hasn't been checked against measurements on surfaces.", "A search with twice the effort and another seed led DFT to a form of one of the changed surfaces over 0.1 eV lower in 11 of 46 repeated cases (by up to 1.33 eV). Those repeats were made without any deeper search. On halides, slabs with 1.5 to 2.1 times the atoms changed 12 cases' energies by 0.076 eV on average (2.1% of their mean size), and by at most 0.22. VASP, on the same structures and where it found the same total moments, changed 26 cases' energies by 0.035 eV on average (1.3% of their mean size), and by at most 0.18. A finer k-mesh changed 24 cases' energies by 0.007 eV on average (0.2% of their mean size), and by at most 0.08.", "With two or more ligands on the atom, one search alone can miss a far lower form. ", "Molecules and crystals passed our check of the changes between like cases, against measured or tabulated enthalpies, which include the vibrations that these energies lack. r²SCAN+rVV10's mean errors, with their shares of the enthalpies' mean size, were 0.17 eV (5%) for 19 sublimations of halides, 0.10 eV (9%) for 13 gaseous dimers and adducts, 0.31 eV (33%) for 9 gas reactions that each exchange two to four F for Cl (half of it from InF₃ alone) and 0.33 eV (35%) for 4 reactions that form gaseous acetylacetonates. In the first two groups its values mostly lie above the enthalpies. On r²SCAN+rVV10's structures the four shares were 4, 8, 50 and 52% in HSE06-D3(BJ); 11, 10, 39 and 46% in rev-vdW-DF2; 43, 42, 41 and 53% in RPBE; 4, 5, 35 and 24% in ωB97M-V.", "Energies are electronic ones, extrapolated to no smearing, with no zero-point, thermal or entropy terms and no spin–orbit coupling. They hold for this slab and coverage, and the slab's size wasn't varied for this case.", "These are differences between minima. No barrier was calculated, nor any decomposition of the ligands, and each gas is the one written molecule, though some would condense or form larger ones.", "A conversion counts from the free reagent and the bare surface, so it includes the binding of all that stays. The merely adsorbed reagent may lie far lower, so a negative value doesn't show that the oxide is etched."], "values": [{"quantity": "energy of the conversion", "definition": "[the starting surface] + HfCl₄ → [the surface with 1 Hf in place of its Ca atom, and 2 Cl adsorbed] + CaCl₂", "eV": {"r²SCAN+rVV10": -2.37, "HSE06-D3(BJ)": -2.59, "rev-vdW-DF2": -2.0, "RPBE": -1.94, "ωB97M-V": -2.67}, "agreement": "The 4 methods with dispersion agree on the sign, and span 0.67 eV, or 28% of r²SCAN+rVV10's value. RPBE, without dispersion, has the same sign as r²SCAN+rVV10."}], "states": {"about": "All of these are r²SCAN+rVV10's, unless a key names another method. An atom's number is its place in the cell, and a bonded neighbour is any atom within about 1.3 times the sum of the covalent radii. A slab's gap and edges are those of the whole thin slab at its k-points, surface states and underside included, so they aren't the material's own. Where a molecule has no bound empty level, its LUMO is a state of its box. The dipole is the whole cell's, and is positive where its positive end is on top. Numbers differ from state to state. Positions are those of the reacting atom, its ligands and their bonded neighbours, or of the atoms around a vacancy, with the vacuum along +z.", "each": [{"state": "the starting surface", "formula": "Ca₄₈O₄₈", "bonded_neighbours_Å": {"Ca41": "O55 2.35, O77 2.39, O81 2.39, O76 2.39, O79 2.39"}, "bonds_that_tie_it_to_the_surface_Å": {"Ca41": [2.35, 2.39, 2.39, 2.39, 2.39]}, "bader_charges_e": {"Ca41": 1.54}, "gap_eV": {"r²SCAN+rVV10": 3.33, "HSE06-D3(BJ)": 4.01}, "band_edges_from_the_vacuum_eV": {"r²SCAN+rVV10": {"highest_filled": -4.25, "lowest_empty": -0.92}, "HSE06-D3(BJ)": {"highest_filled": -4.85, "lowest_empty": -0.83}}, "dipole_e_Å": 0.01}, {"state": "HfCl₄", "formula": "HfCl₄", "bonded_neighbours_Å": {"Hf1": "Cl5 2.30, Cl4 2.30, Cl2 2.30, Cl3 2.30"}, "bader_charges_e": {"Hf1": 2.39, "Cl5": -0.6}}, {"state": "the surface with 1 Hf in place of its Ca atom, and 2 Cl adsorbed", "formula": "Ca₄₇HfO₄₈Cl₂", "other_starts_relaxed_by_dft_lie_higher_by_eV": [0.06, 0.14, 0.24], "bonded_neighbours_Å": {"Hf96": "O75 2.11, O78 2.13, O80 2.14, O76 2.14, O54 2.17, Cl98 2.49"}, "bonds_that_tie_it_to_the_surface_Å": {"Hf96": [2.11, 2.13, 2.14, 2.14, 2.17]}, "ligands'_bonds_to_metal_atoms_Å": ["Cl: Cl98–Hf96 2.49"], "bader_charges_e": {"Hf96": 2.61, "Cl97": -0.85, "Cl98": -0.79, "sum over the ligands": -1.64}, "gap_eV": {"r²SCAN+rVV10": 3.25, "HSE06-D3(BJ)": 3.87}, "band_edges_from_the_vacuum_eV": {"r²SCAN+rVV10": {"highest_filled": -6.07, "lowest_empty": -2.82}, "HSE06-D3(BJ)": {"highest_filled": -6.7, "lowest_empty": -2.82}}, "dipole_e_Å": -1.47}, {"state": "CaCl₂", "formula": "CaCl₂", "bonded_neighbours_Å": {"Ca1": "Cl2 2.46, Cl3 2.46"}, "bader_charges_e": {"Ca1": 1.63, "Cl2": -0.82, "Cl3": -0.82}, "homo_lumo_gap_eV": {"r²SCAN+rVV10": 5.06, "HSE06-D3(BJ)": 5.44}}]}, "run_times": ["r²SCAN+rVV10 relaxation in our DFT code, with the learned potential PET-MAD choosing the steps, 5 runs (96 to 98 atoms): 33 to 65 s each on 16 vCPUs (AMD EPYC, Intel Xeon).", "r²SCAN+rVV10 single point in our DFT code, with a search for lower electronic states, 5 runs (96 to 98 atoms): 51 to 185 s each on 16 vCPUs (AMD EPYC, Intel Xeon).", "search for low forms with the learned potential PET-MAD and D3(BJ), 4 runs (97 to 98 atoms): 727 to 1,729 s each on 16 vCPUs (AMD EPYC, Intel Xeon).", "search for low forms with the learned potential PET-MAD and D3(BJ) (96 atoms): 1,881 s on 32 vCPUs (AMD EPYC).", "rev-vdW-DF2 single point in our DFT code, with a search for lower electronic states, 2 runs (96 to 98 atoms): 46 to 181 s each on 16 vCPUs (AMD EPYC, Intel Xeon).", "RPBE single point in our DFT code, with a search for lower electronic states, 2 runs (96 to 98 atoms): 28 to 56 s each on 16 vCPUs (AMD EPYC, Intel Xeon).", "HSE06-D3(BJ) single point in our DFT code, with a search for lower electronic states (96 atoms): 23 s on one H200.", "ωB97M-V single point in our DFT code, with a search for lower electronic states (96 atoms): 26 s on one H200.", "search for a molecule's low forms with the learned potential OrbMol-v2, 2 runs (3 to 5 atoms): 7 to 9 s each on 8 vCPUs (AMD EPYC, Intel Xeon).", "r²SCAN+rVV10 relaxation of a molecule in our DFT code, with the learned potential OrbMol-v2 choosing the steps, 2 runs (3 to 5 atoms): 17 to 28 s each on 16 vCPUs (AMD EPYC).", "r²SCAN+rVV10 single point of a molecule in our DFT code, with a search for lower electronic states, 2 runs (3 to 5 atoms): 36 to 41 s each on 8 vCPUs (AMD EPYC).", "rev-vdW-DF2 single point of a molecule in our DFT code, with a search for lower electronic states, 2 runs (3 to 5 atoms): 23 to 26 s each on 8 vCPUs (AMD EPYC).", "RPBE single point of a molecule in our DFT code, with a search for lower electronic states, 2 runs (3 to 5 atoms): 11 to 12 s each on 8 vCPUs (AMD EPYC).", "HSE06-D3(BJ) single point of a molecule in our DFT code, with a search for lower electronic states (5 atoms): 12 s on one H100.", "ωB97M-V single point of a molecule in our DFT code, with a search for lower electronic states (5 atoms): 16 s on one H200.", "HSE06-D3(BJ) single point in our DFT code, with a search for lower electronic states (98 atoms): 440 s on 16 vCPUs (Intel Xeon).", "ωB97M-V single point in our DFT code, with a search for lower electronic states (98 atoms): 1,425 s on 16 vCPUs (Intel Xeon).", "HSE06-D3(BJ) single point of a molecule in our DFT code, with a search for lower electronic states (3 atoms): 29 s on 8 vCPUs (AMD EPYC).", "ωB97M-V single point of a molecule in our DFT code, with a search for lower electronic states (3 atoms): 61 s on 8 vCPUs (AMD EPYC)."]}